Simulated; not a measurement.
{"material": "amorphous SiO₂/largely crystalline HfO₂ with an oxide layer of 50% Al and 50% Sn", "family": "dipole layers between amorphous silica and largely crystalline hafnia", "design": {"dopant": "Al", "codopant": "Sn", "share": 50}, "added_cations_1e14_per_cm2": {"Al": 3.63, "Sn": 3.63}, "method": "Learned potentials made this structure. NEP89 quenched the two films, and PET-MAD relaxed them, and then, with every mass set to 25 u, melted the middle of the stack at 5000 K, held it at 3200 K for 4.5 ps, cooled it to 1400 K in 9 ps and then to 100 K, and relaxed it. r²SCAN at 500 eV (PAW, Γ point, dipole correction) then relaxed it for up to 12 steps, towards 0.12 eV/Å. Atoms tagged 0 stayed where the potentials put them, and those tagged 2 moved as one body. The undoped stacks' and crystalline oxides' values were calculated beforehand in the DFT code, with the same PAW files. A threshold shift is the vacuum step of a blank, which is the same stack with a layer of HfO₂, less this stack's.", "check_against_measurements": "This method missed its check: for six elements, differences between mean shifts were 0.32 V off, where 0.25 was allowed and predicting no change gives 0.44. That supports a large change's direction, and not its size. The other quantities are unchecked. Measured with Al alone, in other stacks: +40 mV for each 10¹⁴/cm² (Suarez-Segovia et al., IEEE Electron Device Letters), and +0.12 V for 0.56 nm of its oxide (Zheng et al., IEEE Transactions on Electron Devices, 2022). No measured shift was compared for Sn.", "limits": "There is no silicon channel, gate metal or fixed charge, and the layer was put at the interface by hand. The potentials have no explicit long-range electrostatics. PET-MAD's energies favour large dipoles more than r²SCAN's do, so it probably exaggerates differences between layers. The slab's free faces can set its gap. The melt's height is fixed by an assumed volume for each oxide, which the added thickness mostly repeats.", "note": "This is one small glass. Its step scatters from glass to glass by 0.6 to 1.2 V, depending on the layer, so only the mean of many is a prediction. A state's shares are as the DFT code divides it among the atoms, and another division would give other shares.", "zero_of_the_shifts": "The blank only adds HfO₂ to HfO₂, which should shift nothing, yet its vacuum step lies 0.26 ± 0.05 V from that of the stack with no layer, for an unknown cause. So the zero of these shifts is unsure by about that much, and those from the blank were mostly more negative than the measured ones.", "threshold_shift_of_all_cells_V": {"mean": 0.034, "standard_error": 0.079, "cells": 118, "mean_from_the_stack_with_no_layer": 0.298}, "r2SCAN": {"vacuum_step_hafnia_less_silica_eV": -2.903, "slab_gap_eV": 2.986, "highest_filled_state_shares": {"O": 0.96, "Si": 0.01, "Hf": 0.01, "Al": 0.01, "Sn": 0.01}, "lowest_empty_state_shares": {"O": 0.56, "Si": 0.02, "Hf": 0.07, "Al": 0.02, "Sn": 0.33}, "threshold_shift_V": 1.277, "largest_force_left_eV_per_angstrom": 0.075, "dopants": {"Al": {"effective_coordination_number": 3.75, "oxygen_bond_angstrom": 1.76, "share_of_its_oxygens_on_Si": 0.33, "share_of_its_oxygens_on_Hf": 0.53}, "Sn": {"effective_coordination_number": 4.94, "oxygen_bond_angstrom": 2.036, "share_of_its_oxygens_on_Si": 0.22, "share_of_its_oxygens_on_Hf": 0.67}}, "Si_O_Si_bridges": 41, "oxygens_on_one_Si": 14, "O_O_bonds": 0}, "structure_from_the_learned_potentials": {"cell_angstrom": [10.5, 10.5, 29.0], "elements": "O Si O O O O O O O O O O O Si Si Si O O Si Si O O O O Si Si O Si Si O Si O Si O O O O Si O Si Si O O O Si O O O O O Si O O O O O O O Si O Si O Si O O Si Si Si Si O O O O Hf O O O Hf O O O Hf O O Hf O O Hf Hf O O Hf O O O O Hf O O O O Hf Hf O Hf O Hf Hf O Hf O O O Hf O O Hf O O Hf O O O Hf Hf O Hf O O O O Hf Hf O O Hf O O O O O Hf O O O Al Sn Al O O O O Sn O O O O Sn O O Al O Al O O Sn", "tags": "1001100011101111001100100000111001101100011111010110100111100001110011001211212221112211222111111221212222212112122211212211211122122112211122211111111111111111111111", "positions_angstrom": [[4.223, 9.788, 10.958], [8.002, 7.991, 6.225], [7.133, 3.147, 7.596], [7.842, 6.585, 9.662], [1.005, 6.21, 10.576], [8.863, 3.274, 5.689], [6.727, 7.056, 5.839], [1.797, 2.548, 8.675], [9.758, 5.611, 12.432], [5.345, 4.1, 13.768], [0.995, 7.126, 16.13], [3.029, 1.208, 6.761], [7.829, 8.207, 12.471], [6.809, 7.616, 13.579], [8.491, 5.085, 13.307], [0.578, 3.461, 19.109], [7.755, 9.486, 5.564], [6.931, 1.698, 5.34], [3.743, 6.901, 12.781], [3.393, 9.876, 12.376], [6.109, 5.636, 7.972], [7.339, 0.576, 7.7], [10.366, 3.919, 10.181], [2.779, 5.827, 8.577], [5.842, 5.8, 6.384], [6.678, 1.872, 8.467], [9.803, 2.257, 8.144], [6.895, 0.259, 6.141], [4.174, 8.816, 9.639], [1.281, 4.159, 15.18], [0.35, 4.954, 11.378], [10.271, 7.116, 8.356], [10.006, 3.238, 6.826], [1.937, 0.095, 12.212], [7.546, 4.472, 12.206], [5.298, 10.439, 6.143], [5.688, 5.11, 10.484], [6.995, 1.458, 11.384], [10.113, 4.796, 7.272], [2.876, 5.554, 6.977], [8.895, 7.682, 9.015], [7.165, 2.117, 9.938], [8.246, 1.887, 12.252], [2.709, 8.113, 9.701], [8.486, 9.373, 11.546], [0.199, 1.857, 13.305], [8.03, 8.326, 7.81], [3.46, 6.239, 11.318], [1.516, 6.285, 6.392], [5.391, 7.045, 12.98], [0.451, 0.738, 12.078], [4.183, 9.732, 8.309], [5.656, 2.303, 11.944], [0.881, 2.665, 6.177], [4.234, 6.1, 6.254], [9.123, 8.774, 10.182], [9.748, 10.13, 12.258], [4.409, 0.038, 13.493], [2.482, 6.544, 10.027], [3.01, 3.944, 6.784], [10.464, 6.344, 6.933], [6.355, 4.455, 5.569], [4.367, 0.51, 7.347], [1.396, 4.165, 12.255], [0.312, 1.373, 10.578], [6.235, 6.245, 9.481], [2.219, 2.569, 7.095], [7.271, 3.165, 5.984], [0.32, 2.537, 9.444], [5.355, 7.667, 9.597], [9.401, 7.14, 5.927], [5.075, 1.674, 8.249], [9.172, 6.976, 17.962], [9.386, 10.016, 23.233], [6.532, 9.925, 17.425], [2.685, 6.382, 17.848], [5.885, 8.553, 21.839], [7.78, 3.067, 18.127], [2.385, 0.776, 21.653], [2.386, 3.301, 21.841], [7.636, 0.81, 23.608], [9.355, 5.765, 19.561], [5.906, 2.09, 18.088], [6.026, 7.233, 18.141], [7.634, 7.434, 22.129], [4.134, 6.061, 23.6], [6.539, 1.4, 14.593], [4.082, 7.93, 17.745], [2.386, 10.018, 23.234], [4.137, 8.868, 23.66], [9.384, 0.77, 21.65], [7.703, 8.423, 18.296], [4.144, 1.705, 19.989], [7.522, 4.63, 19.433], [3.089, 6.017, 13.946], [7.689, 7.134, 20.041], [9.468, 0.459, 19.558], [4.136, 0.81, 23.604], [2.386, 8.551, 21.842], [1.118, 0.114, 16.132], [5.886, 6.027, 21.648], [5.888, 5.847, 19.605], [4.135, 2.186, 22.133], [9.385, 3.296, 21.844], [5.886, 4.77, 23.229], [7.632, 3.62, 23.659], [4.134, 7.437, 22.131], [2.616, 0.035, 19.604], [7.634, 8.868, 23.656], [2.339, 5.671, 15.735], [4.394, 4.482, 19.247], [0.637, 3.617, 23.659], [9.587, 9.463, 17.755], [5.886, 10.019, 23.233], [9.387, 8.547, 21.841], [0.633, 6.058, 23.609], [5.94, 0.568, 19.464], [4.09, 6.986, 19.975], [9.389, 6.02, 21.648], [3.97, 2.813, 17.921], [2.38, 6.025, 21.65], [4.136, 3.62, 23.659], [4.483, 9.643, 19.29], [2.552, 5.522, 19.6], [0.635, 7.431, 22.134], [0.442, 2.075, 19.914], [8.651, 1.997, 14.111], [0.642, 7.07, 19.725], [0.636, 8.867, 23.66], [7.635, 6.061, 23.6], [8.926, 0.483, 15.266], [2.385, 4.769, 23.232], [7.634, 2.183, 22.134], [2.035, 3.715, 18.43], [7.715, 1.914, 19.946], [0.636, 2.182, 22.133], [5.885, 3.302, 21.838], [3.97, 9.356, 16.282], [8.859, 3.946, 14.418], [0.666, 10.033, 19.854], [5.888, 0.776, 21.652], [9.386, 4.768, 23.233], [0.633, 0.808, 23.604], [2.731, 1.163, 17.953], [4.53, 6.647, 16.086], [5.914, 4.181, 11.937], [4.711, 2.057, 13.897], [1.434, 3.235, 13.697], [9.742, 4.011, 18.333], [0.65, 4.673, 20.199], [7.174, 10.348, 11.262], [7.705, 9.825, 19.724], [5.568, 5.045, 15.552], [7.567, 6.238, 14.162], [3.082, 8.37, 12.869], [4.234, 1.335, 15.909], [6.593, 8.64, 14.805], [5.719, 10.249, 15.571], [9.234, 1.514, 17.78], [6.918, 4.2, 16.713], [9.978, 0.32, 16.576], [3.938, 4.093, 16.373], [2.801, 0.247, 16.397], [2.308, 8.958, 18.225], [2.884, 2.361, 13.611], [0.58, 7.982, 17.846]]}, "structure_after_r2SCAN": {"cell_angstrom": [10.5, 10.5, 29.0], "elements": "O Si O O O O O O O O O O O Si Si Si O O Si Si O O O O Si Si O Si Si O Si O Si O O O O Si O Si Si O O O Si O O O O O Si O O O O O O O Si O Si O Si O O Si Si Si Si O O O O Hf O O O Hf O O O Hf O O Hf O O Hf Hf O O Hf O O O O Hf O O O O Hf Hf O Hf O Hf Hf O Hf O O O Hf O O Hf O O Hf O O O Hf Hf O Hf O O O O Hf Hf O O Hf O O O O O Hf O O O Al Sn Al O O O O Sn O O O O Sn O O Al O Al O O Sn", "tags": "1001100011101111001100100000111001101100011111010110100111100001110011001211212221112211222111111221212222212112122211212211211122122112211122211111111111111111111111", "positions_angstrom": [[4.462, 9.714, 10.921], [8.002, 7.991, 6.225], [7.133, 3.147, 7.596], [7.869, 6.606, 9.695], [1.108, 6.166, 10.614], [8.863, 3.274, 5.689], [6.727, 7.056, 5.839], [1.797, 2.548, 8.675], [10.131, 5.371, 12.616], [5.842, 3.952, 13.707], [1.667, 6.942, 15.837], [3.029, 1.208, 6.761], [8.24, 7.995, 12.391], [7.144, 7.452, 13.439], [8.757, 4.875, 13.282], [1.322, 3.189, 18.724], [7.755, 9.486, 5.564], [6.931, 1.698, 5.34], [4.077, 6.829, 12.646], [3.679, 9.787, 12.349], [6.109, 5.636, 7.972], [7.339, 0.576, 7.7], [10.428, 3.833, 10.24], [2.779, 5.827, 8.577], [5.842, 5.8, 6.384], [6.678, 1.872, 8.467], [9.803, 2.257, 8.144], [6.895, 0.259, 6.141], [4.242, 8.783, 9.599], [1.728, 3.954, 15.034], [0.588, 4.828, 11.373], [10.271, 7.116, 8.356], [10.006, 3.238, 6.826], [2.207, -0.04, 12.119], [7.876, 4.467, 12.049], [5.298, 10.439, 6.143], [5.832, 5.044, 10.488], [7.301, 1.375, 11.348], [10.113, 4.796, 7.272], [2.876, 5.554, 6.977], [8.895, 7.682, 9.015], [7.336, 1.987, 9.886], [8.594, 1.899, 12.104], [2.75, 8.137, 9.721], [8.757, 9.285, 11.55], [0.575, 1.765, 13.186], [8.03, 8.326, 7.81], [3.634, 6.256, 11.201], [1.516, 6.285, 6.392], [5.737, 6.988, 12.774], [0.746, 0.621, 11.965], [4.183, 9.732, 8.309], [5.977, 2.216, 11.898], [0.881, 2.665, 6.177], [4.234, 6.1, 6.254], [9.27, 8.804, 10.11], [10.02, 10.053, 12.253], [4.709, -0.04, 13.436], [2.552, 6.556, 10.01], [3.01, 3.944, 6.784], [10.464, 6.344, 6.933], [6.355, 4.455, 5.569], [4.367, 0.51, 7.347], [1.757, 4.021, 12.064], [0.468, 1.256, 10.5], [6.283, 6.217, 9.472], [2.219, 2.569, 7.095], [7.271, 3.165, 5.984], [0.345, 2.483, 9.426], [5.393, 7.622, 9.543], [9.401, 7.14, 5.927], [5.075, 1.674, 8.249], [9.917, 6.71, 17.608], [10.174, 9.71, 22.849], [7.251, 9.747, 17.192], [3.308, 6.137, 17.589], [6.674, 8.246, 21.456], [8.507, 2.824, 17.922], [3.174, 0.469, 21.269], [3.175, 2.995, 21.457], [8.424, 0.503, 23.225], [10.137, 5.489, 19.21], [6.682, 1.835, 17.707], [6.756, 7.049, 17.776], [8.423, 7.128, 21.745], [4.922, 5.754, 23.217], [7.015, 1.234, 14.391], [4.766, 7.684, 17.473], [3.174, 9.712, 22.85], [4.925, 8.562, 23.277], [10.172, 0.464, 21.266], [8.447, 8.143, 17.968], [4.923, 1.414, 19.601], [8.38, 4.285, 19.338], [3.572, 5.792, 13.748], [8.448, 6.834, 19.643], [10.234, 0.169, 19.188], [4.924, 0.504, 23.22], [3.174, 8.245, 21.458], [1.735, -0.055, 15.73], [6.675, 5.721, 21.264], [6.714, 5.488, 19.088], [4.924, 1.879, 21.75], [10.174, 2.99, 21.461], [6.674, 4.463, 22.846], [8.421, 3.314, 23.276], [4.922, 7.13, 21.747], [3.355, -0.256, 19.277], [8.423, 8.562, 23.272], [2.909, 5.403, 15.531], [5.142, 4.149, 18.956], [1.425, 3.311, 23.276], [10.321, 9.226, 17.429], [6.675, 9.713, 22.849], [10.176, 8.241, 21.458], [1.421, 5.752, 23.226], [6.701, 0.261, 19.078], [4.899, 6.66, 19.576], [10.177, 5.714, 21.265], [4.673, 2.5, 17.59], [3.168, 5.718, 21.267], [4.924, 3.313, 23.275], [5.212, 9.355, 18.989], [3.378, 5.17, 19.269], [1.423, 7.124, 21.751], [1.181, 1.808, 19.539], [9.083, 1.773, 13.946], [1.314, 6.856, 19.458], [1.424, 8.561, 23.277], [8.423, 5.755, 23.217], [9.365, 0.205, 15.053], [3.174, 4.462, 22.849], [8.423, 1.877, 21.751], [2.781, 3.426, 18.059], [8.472, 1.622, 19.585], [1.424, 1.876, 21.75], [6.674, 2.996, 21.455], [4.648, 9.238, 16.09], [8.936, 3.713, 14.435], [1.405, 9.737, 19.543], [6.676, 0.47, 21.268], [10.174, 4.461, 22.849], [1.422, 0.501, 23.221], [3.335, 0.898, 17.68], [5.119, 6.515, 15.824], [6.242, 4.088, 11.859], [5.125, 1.963, 13.798], [1.865, 3.111, 13.511], [10.484, 3.758, 17.96], [1.426, 4.396, 19.818], [7.426, 10.26, 11.43], [8.473, 9.535, 19.404], [6.222, 4.938, 15.431], [7.803, 6.038, 14.141], [3.419, 8.283, 12.894], [4.791, 1.245, 15.756], [7.063, 8.476, 14.66], [6.344, 10.125, 15.412], [9.944, 1.28, 17.441], [7.326, 4.416, 17.041], [10.598, 0.071, 16.209], [4.587, 3.92, 16.142], [3.394, 0.037, 16.104], [2.996, 8.71, 17.901], [3.325, 2.28, 13.402], [1.29, 7.729, 17.577]]}, "run_times": ["melt and quench of 2 cells with the learned potential PET-MAD, 64 runs (166 atoms): 2,218 to 4,771 s each on 4 vCPUs (AMD EPYC, Intel Xeon).", "r²SCAN relaxation, 128 runs (166 atoms): 93 to 1,556 s each on 16 vCPUs (AMD EPYC, Intel Xeon).", "HSE06 single point, 4 runs (166 atoms): 420 to 564 s each on 16 vCPUs (AMD EPYC)."]}